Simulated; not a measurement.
{"material": "amorphous Hf₆₀La₂₆Ti₁₄ oxide", "family": "amorphous high-κ oxides", "design": {"base": "Hf", "second": "Ti", "second_percent": 14, "third": "La", "third_percent": 26, "fourth": null, "fourth_percent": 0, "nitrogen": 0}, "nominal_atomic_percent": {"Hf": 20.91, "La": 9.06, "O": 65.16, "Ti": 4.88}, "method": "One cell of this glass, which learned potentials quenched from the melt and DFT then relaxed. One cell's values scatter about the glass's. Springs kept the hot anions from pairing. So fast a quench leaves more disorder than a real glass has, and the composition may really crystallise or unmix. VASP then calculated the cells in r²SCAN+rVV10 at one k-point, without spin. A cell counts as relaxed if no force is over 0.15 eV/Å. A learned potential proposes how the ions follow a strain or a field, and directions in which it slides are pinned. That can leave one cell's modulus a fifth too high. The moduli are Voigt's averages, an upper bound. Neighbours are counted within 1.32 times the cation's usual distance to its three nearest anions, and their means are over the cations. The mean bond length averages each kind of bond's median. The formation energy is from the elements' crystals and molecules, whose runs had their own cutoff and k-meshes, with no correction. The electrons' responses are plain r²SCAN's. The spectrum is of independent electrons on a finer mesh, with the empty bands raised by HSE06's shift. Tauc's line is fitted where α is 30,000 to 200,000 per cm, and no gap is given where it ends well below the cells' lowest transitions. The index is at 633 nm, from ε∞ in a finite field, with that spectrum's dispersion.", "check_against_measurements": {"summary": "Against measurements on dense films and bulk glasses of oxides and oxynitrides, this method's mean error, and its root-mean-square error in a change, were: density 1% low and 5% (45 cases); Young's modulus 18% low and 21% (29 cases); index 1% high and 3% (34 cases); dielectric constant κ 3% low and 37% (76 cases); Tauc gap 13% low and 23% (31 cases, and 1 with no value). Over amorphous materials of all sorts, they were 1% high and 2% for 50 bond lengths, and 1% high and 13% for 53 coordination numbers. No formation energy or thermal conductivity was compared.", "properties": {"density": {"bar": "met", "least_change_taken_as_resolved": "12%"}, "Young's modulus": {"bar": "missed, with an error in a change of 21% (23% among films), against a bar of 11% and 64% for predicting no change", "least_change_taken_as_resolved": "26%"}, "refractive index": {"bar": "missed, with an error in a change of 4.1% among films, against a bar of 3.5% and 19% for predicting no change", "least_change_taken_as_resolved": "7%"}, "dielectric constant κ": {"bar": "missed, with an error in a change of 37% (45% among films), against a bar of 15% and 90% for predicting no change", "least_change_taken_as_resolved": "57%"}, "Tauc gap": {"bar": "missed, with an error in a change of 23%, against a bar of 9% and 39% for predicting no change", "least_change_taken_as_resolved": "26%"}, "mean bond length": {"bar": "missed, with an error in a change of 2.7% among films, against a bar of 2% and 22% for predicting no change", "least_change_taken_as_resolved": "4%"}, "mean coordination number": {"bar": "missed, with an error in a change of 13% (15% among films), against a bar of 10% and 69% for predicting no change", "least_change_taken_as_resolved": "17%"}}}, "atoms_in_the_cell": {"Hf": 21, "La": 8, "O": 64, "Ti": 5}, "density_g_per_cm3": 8.034, "youngs_modulus_gpa": 119.399, "mean_coordination": 6.588, "mean_bond_length_angstrom": 2.217, "formation_energy_ev_per_atom": -3.709, "static_dielectric_constant": 24.772, "refractive_index": 2.129, "tauc_gap_ev": 4.179, "bulk_modulus_gpa": 123.521, "shear_modulus_gpa": 44.589, "electronic_dielectric_constant": 4.387, "hse06_gap_between_levels_at_gamma_ev": 4.387, "failures": [], "structure_from_the_learned_potential": {"cubic_cell_side_angstrom": 10.851, "positions_angstrom": {"Hf": [[3.242, 1.883, 5.371], [1.052, 7.012, 8.623], [5.058, 7.935, 8.293], [0.934, 6.508, 1.199], [3.206, 0.697, 2.563], [10.479, 9.642, 6.908], [7.894, 9.961, 9.508], [9.797, 4.515, 10.161], [7.149, 2.359, 1.0], [4.017, 8.164, 2.835], [1.347, 1.925, 8.04], [8.846, 1.605, 7.562], [0.982, 3.044, 2.249], [2.979, 4.715, 7.222], [6.102, 4.6, 9.129], [10.12, 1.55, 10.851], [5.416, 6.331, 5.475], [2.978, 9.499, 6.167], [0.755, 9.058, 3.677], [6.766, 9.956, 6.273], [2.73, 3.619, 10.394]], "La": [[4.381, 4.309, 2.728], [9.809, 1.138, 4.229], [1.988, 9.88, 10.329], [0.663, 5.568, 4.784], [7.448, 6.874, 0.85], [8.608, 6.547, 7.264], [8.371, 4.564, 3.549], [4.939, 1.303, 8.562]], "O": [[0.828, 7.926, 10.523], [9.701, 2.716, 9.011], [1.507, 6.073, 6.838], [6.121, 0.684, 1.55], [8.382, 2.426, 5.744], [3.982, 8.576, 9.933], [4.683, 10.091, 2.822], [7.041, 9.884, 4.065], [0.642, 3.341, 0.193], [6.003, 5.986, 7.446], [4.67, 2.787, 6.484], [5.544, 8.294, 1.317], [1.63, 3.815, 8.605], [4.604, 1.991, 3.58], [1.854, 10.002, 2.312], [4.81, 9.918, 7.273], [9.713, 9.725, 3.328], [9.952, 5.767, 0.895], [4.151, 4.925, 0.474], [10.697, 1.216, 6.773], [6.571, 4.092, 1.946], [1.937, 3.212, 6.215], [5.567, 6.529, 9.908], [6.975, 3.295, 7.7], [1.695, 9.008, 7.774], [8.763, 10.342, 5.963], [7.128, 7.857, 5.56], [0.968, 10.061, 5.412], [8.304, 0.76, 10.775], [3.39, 10.845, 4.727], [10.788, 1.289, 1.847], [8.263, 7.082, 3.134], [2.66, 8.27, 4.393], [3.778, 5.148, 5.384], [10.446, 3.512, 3.638], [5.963, 10.411, 9.981], [6.166, 0.967, 5.417], [1.897, 1.912, 3.722], [5.094, 6.641, 3.479], [9.362, 5.374, 5.466], [6.419, 4.444, 4.966], [2.91, 2.578, 1.429], [9.483, 10.606, 8.469], [3.674, 0.062, 0.632], [3.282, 6.607, 8.591], [8.335, 8.56, 10.746], [2.961, 7.349, 1.349], [10.413, 5.65, 8.704], [8.965, 3.163, 0.772], [6.109, 2.847, 10.228], [0.639, 0.763, 9.627], [2.924, 1.796, 9.511], [0.447, 7.227, 3.003], [4.165, 4.065, 8.799], [1.736, 4.943, 2.441], [7.937, 5.229, 9.769], [10.014, 8.086, 5.367], [4.3, 7.767, 6.356], [1.933, 5.658, 10.402], [7.141, 0.513, 7.818], [2.742, 0.78, 7.068], [7.03, 8.647, 8.063], [10.192, 8.035, 8.023], [7.672, 1.781, 3.152]], "Ti": [[5.264, 10.034, 0.753], [6.261, 0.607, 3.527], [8.538, 8.47, 4.225], [3.71, 6.609, 10.523], [6.51, 2.89, 5.97]]}}, "structure_relaxed_by_dft": {"cubic_cell_side_angstrom": 10.817, "positions_angstrom": {"Hf": [[3.232, 1.883, 5.356], [1.022, 7.01, 8.586], [5.043, 7.91, 8.263], [0.925, 6.478, 1.213], [3.205, 0.694, 2.565], [10.453, 9.634, 6.901], [7.863, 9.905, 9.478], [9.784, 4.495, 10.122], [7.145, 2.37, 0.995], [3.947, 8.188, 2.824], [1.331, 1.937, 8.007], [8.795, 1.606, 7.531], [0.987, 3.004, 2.213], [3.0, 4.72, 7.212], [6.086, 4.588, 9.102], [10.092, 1.512, 10.785], [5.397, 6.34, 5.435], [2.956, 9.481, 6.148], [0.737, 9.002, 3.683], [6.737, 9.94, 6.254], [2.73, 3.608, 10.365]], "La": [[4.37, 4.325, 2.73], [9.832, 1.129, 4.254], [1.971, 9.851, 10.361], [0.743, 5.48, 4.772], [7.376, 6.811, 0.865], [8.579, 6.514, 7.223], [8.371, 4.522, 3.545], [4.912, 1.29, 8.553]], "O": [[0.811, 7.888, 10.501], [9.71, 2.7, 8.966], [1.506, 6.059, 6.824], [6.145, 0.687, 1.544], [8.345, 2.423, 5.709], [3.912, 8.521, 9.877], [4.709, 10.082, 2.836], [7.043, 9.882, 4.061], [0.652, 3.307, 0.169], [5.952, 5.958, 7.417], [4.65, 2.821, 6.471], [5.479, 8.26, 1.31], [1.636, 3.83, 8.573], [4.597, 1.994, 3.567], [1.929, 9.877, 2.316], [4.793, 9.885, 7.249], [9.682, 9.695, 3.301], [9.913, 5.715, 0.915], [4.145, 4.915, 0.472], [10.655, 1.219, 6.746], [6.579, 4.141, 1.905], [1.925, 3.215, 6.19], [5.553, 6.52, 9.874], [6.98, 3.296, 7.68], [1.657, 8.985, 7.739], [8.726, 10.346, 5.974], [7.067, 7.837, 5.522], [0.943, 10.08, 5.37], [8.26, 0.753, 10.729], [3.389, 10.804, 4.701], [0.004, 1.222, 1.795], [8.222, 7.05, 3.122], [2.614, 8.225, 4.412], [3.739, 5.14, 5.333], [10.438, 3.461, 3.618], [5.923, 10.322, 9.924], [6.127, 0.982, 5.417], [1.887, 1.891, 3.72], [5.03, 6.658, 3.457], [9.375, 5.366, 5.433], [6.394, 4.463, 4.949], [2.918, 2.56, 1.43], [9.437, 10.591, 8.45], [3.702, 0.072, 0.636], [3.276, 6.554, 8.553], [8.282, 8.527, 10.751], [2.925, 7.327, 1.345], [10.369, 5.635, 8.655], [8.974, 3.129, 0.759], [6.085, 2.823, 10.193], [0.648, 0.721, 9.563], [2.893, 1.787, 9.484], [0.434, 7.169, 3.018], [4.161, 4.031, 8.784], [1.754, 4.903, 2.428], [7.914, 5.196, 9.75], [9.969, 8.102, 5.358], [4.268, 7.747, 6.333], [1.919, 5.631, 10.378], [7.099, 0.513, 7.812], [2.729, 0.777, 7.035], [7.017, 8.607, 8.021], [10.123, 8.025, 8.016], [7.647, 1.827, 3.143]], "Ti": [[5.289, 10.013, 0.769], [6.251, 0.634, 3.522], [8.497, 8.446, 4.198], [3.682, 6.599, 10.486], [6.483, 2.906, 5.952]]}}, "run_times": ["melt and quench on the learned potential PET-MAD-S 1.6 (with VASP's single points, to correct its pressure), 6 runs (98 to 103 atoms): 4,089 to 4,927 s each on 4 vCPUs (Intel Xeon).", "r²SCAN+rVV10 relaxation in VASP, 6 runs (98 to 103 atoms): 682 to 13,172 s each on 16 vCPUs (AMD EPYC, Intel Xeon).", "r²SCAN response to a field in VASP, 4 runs (98 to 103 atoms): 2,029 to 3,817 s each on 16 vCPUs (AMD EPYC, Intel Xeon).", "r²SCAN+rVV10 force constants in VASP, 4 runs (98 to 103 atoms): 1,199 to 1,905 s each on 16 vCPUs (AMD EPYC, Intel Xeon).", "r²SCAN+rVV10 elastic constants in VASP, 6 runs (98 to 103 atoms): 1,280 to 4,667 s each on 16 vCPUs (AMD EPYC, Intel Xeon).", "HSE06 levels in VASP, 4 runs (98 to 103 atoms): 344 to 470 s each on 16 vCPUs (AMD EPYC, Intel Xeon).", "r²SCAN optical spectrum in VASP, 4 runs (98 to 103 atoms): 950 to 1,236 s each on 16 vCPUs (AMD EPYC)."]}